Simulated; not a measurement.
{"formula": "HfTi4Se8", "space_group": "R-3m", "property": "plasma frequency and Fermi velocity", "method": {"name": "r²SCAN", "program": "The DFT code and BoltzTraP2 26.3.1", "known_error": "In our tests on 28 metals, its plasma frequencies missed the measured ones by 13% in the median and were mostly too high, most of all in the magnets Fe and FeSn, at 1.7 and 2.6 times the measured."}, "notes": ["BoltzTraP2 interpolated the bands from 231 irreducible k-points. The sums over the Fermi surface are at 300 K, without spin–orbit coupling. The plasma frequency is Drude's, unscreened. All electrons are taken to have one mean free path λ, which isn't calculated. Correlations that make electrons heavier are left out.", "These are the figures of the magnetic order that is given, and can change much with that order.", "The remaining notes are on the crystal's structure and ground state.", "Without a U, r²SCAN can turn an insulating sulfide or selenide with moments into a metal, as r²SCAN did GaV₄S₈ in our tests, though most such metals had no gap in HSE06 either.", "r²SCAN can give a metal moments that are too large, or that the real one lacks, and can choose the wrong order."], "values": {"plasma_frequency_eV": 2.18, "rms_fermi_velocity_1e5_m_per_s": 3.07, "resistivity_times_mean_free_path_1e-16_ohm_m2": 35.8, "lowest_plasma_frequency_eV": 1.55, "highest_plasma_frequency_eV": 2.43, "resistivity_times_mean_free_path_along_best_axis_1e-16_ohm_m2": 29.2, "resistivity_times_mean_free_path_along_worst_axis_1e-16_ohm_m2": 65.3, "spin_polarisation_of_current_percent": -33}, "structure": {"cell": {"a": 7.276, "c": 18.519}, "sites": [["Hf", "3a", 0, 0, 0], ["Ti", "3b", 0, 0, 0.5], ["Ti", "9d", 0.5, 0, 0.5], ["Se", "6c", 0, 0, 0.2456], ["Se", "18h", 0.1635, 0.8365, 0.5834]], "relaxed_in": "r²SCAN", "starting_structure": "a calculated one from the Alexandria database"}, "ground_state": {"method": "r²SCAN", "program": "dft", "energy_above_hull_meV_per_atom": 47, "magnetic_order": "ferrimagnetic"}, "notes_on_the_results": {"notes": ["The plasma frequency is 2.43 eV in the ab plane and 1.55 along c, with a root mean square of 2.18.", "The resistivity times λ is 29.2 × 10⁻¹⁶ Ω m² in the ab plane and 65.3 along c, with a harmonic mean of 35.8.", "The mean plasma frequency is 1.26 eV for the majority spin and 1.78 eV for the minority spin, which add in squares. In these sums the two spins have 0.24 and 0.18 states per eV and atom, with root-mean-square velocities of 2.36 and 3.79 × 10⁵ m/s. With one relaxation time, the current's spin polarisation is 33%, in favour of the minority spin."]}, "run_times": {"this_property": ["r²SCAN single point with band energies, 5 runs (13 atoms, 400 k-points, spin-polarised): from 43 s (bands at 40 k-points) to 2.4 min (bands at 320 k-points) on 16 vCPUs (Intel Xeon), summing to 8.2 min.", "BoltzTraP2, band interpolation and Boltzmann transport, 3 runs (13 atoms, 11 bands): from 4 s (40 irreducible k-points) to 6 s (231 irreducible k-points) on 4 vCPUs (AMD EPYC), summing to 15 s.", "Together these used 2.2 vCPU-hours."]}}